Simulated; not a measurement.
{"formula": "CaFeTaO5", "space_group": "C2/c", "property": "relaxed structure and formation energy", "method": {"name": "r²SCAN+U (U = 2.5 eV on Fe)", "program": "dft", "known_error": "On oxides and halides with a U in our tests, it missed measured formation enthalpies by 0.03 eV per atom and volumes by 1% on average. Its competing phases and elements may have used any of our builds. Put on one zero, their energies agreed within 0.13 meV per atom in nine of ten, but about one magnetic run in fifty ended in another state."}, "notes": ["The values with spin–orbit coupling rest on a further run, with no atom moved and the spins started along c. All the others leave it out.", "The hull is built from a list of measured and predicted phases of these elements, in the same method. Most of those were relaxed by a learned potential and then loosely by DFT, which in a few left the potential's cell as it was.", "The energies of the metals with a U, and of O₂, F₂ and Cl₂, each have a shift that is fitted to measured formation enthalpies.", "A label such as O1 counts that element's sites, in the structure's order.", "The formation energy is relative to fcc Ca, Fe's fitted energy, bcc Ta and O₂'s fitted energy.", "Our list of phases has no other structure of this formula, so none was compared.", "Its gap is called direct or indirect in the zone of the magnetic cell, which is twice as large as the crystal's primitive cell and folds its bands.", "In our tests on oxides, the gap in r²SCAN with a U missed measured ones by 0.5 eV on average, and was about as often too wide as too narrow.", "r²SCAN+U can choose the wrong magnetic order, or give one to a crystal that really has none."], "caution": "Some of these results are doubtful; see the notes after them.", "values": {"formation_energy_eV_per_atom": -2.837, "energy_above_hull_meV_per_atom": 47, "band_gap_eV": 3.17, "gap_is_direct": false, "least_direct_gap_eV": 3.21, "density_g_per_cm3": 5.6, "volume_Å3_per_atom": 13.23, "magnetic_order": "antiferromagnetic", "kind_of_order_is_decided_in_this_method": true, "net_moment_μB_per_formula_unit": 0.0, "formation_energy_with_spin_orbit_eV_per_atom": -2.836, "band_gap_with_spin_orbit_eV": 3.15, "dimensions_of_bonding": 3, "is_polar": false, "nearest_neighbours_Å": {"Fe–O": 1.85, "Ta–O": 1.97, "Ca–O": 2.36}, "neighbours": {"Ca": "7 O (1 at 2.36, 4 at 2.47 and 2 at 2.68 Å)", "Fe": "4 O (2 at 1.85 and 2 at 1.87 Å) [FeO₄ tetrahedron, angles 98 to 116°]", "Ta": "6 O (4 at 1.97 and 2 at 2.00 Å) [TaO₆ octahedron, angles 86 to 94°]", "O1": "2 Ta at 1.97 Å (142° apart) and 1 Ca at 2.36 Å", "O2": "1 Fe at 1.87 Å, 1 Ta at 2.00 Å (Fe–O–Ta 125°) and 2 Ca at 2.47 and 2.68 Å", "O3": "1 Fe at 1.85 Å, 1 Ta at 1.97 Å (Fe–O–Ta 137°) and 1 Ca at 2.47 Å"}, "shortest_distances_of_other_pairs_Å": {"Ca–Fe": 3.25, "Fe–Ta": 3.44, "Ca–Ta": 3.51, "Ta–Ta": 3.73}, "lowest_mixture_of_other_formulas": [{"formula": "Ca2Ta2O7", "space_group": "P2_1", "share_of_atoms": 0.688, "formation_energy_eV_per_atom": -3.422, "structure_is_by_analogy": true}, {"formula": "Fe2O3", "space_group": "R-3c", "share_of_atoms": 0.312, "formation_energy_eV_per_atom": -1.703, "structure_is_from": "the Materials Project"}], "energy_above_that_mixture_meV_per_atom": 47}, "structure": {"cell": {"a": 6.805, "b": 9.145, "c": 7.462, "beta": 114.26}, "sites": [["Ca", "4e", 0, 0.328, 0.25], ["Fe", "4e", 0, 0.6836, 0.25], ["Ta", "4a", 0, 0, 0], ["O", "4e", 0, 0.0694, 0.25], ["O", "8f", 0.1046, 0.2008, 0.6013], ["O", "8f", 0.1944, 0.4492, 0.9184]], "relaxed_in": "r²SCAN+U (U = 2.5 eV on Fe)", "before_relaxation": {"source": "a calculated one from the Open Quantum Materials Database", "space_group": "C2/c", "cell": {"a": 6.656, "b": 9.141, "c": 7.396, "beta": 113.16}, "sites": [["Ca", "4e", 0, 0.3329, 0.25], ["Fe", "4e", 0, 0.6839, 0.25], ["Ta", "4a", 0, 0, 0], ["O", "4e", 0, 0.0747, 0.25], ["O", "8f", 0.1133, 0.1984, 0.6071], ["O", "8f", 0.1899, 0.4457, 0.9288]]}}, "notes_on_the_results": {"notes": ["DFT reaches this structure both by itself and after a learned potential has taken the relaxation's first steps. No distortion of lower symmetry was looked for, except any that an order of spins or orbitals brings, so the crystal may be unstable against one.", "In a separate calculation of its elastic constants at 0 K, a strain lowered the structure's energy, so it came out mechanically unstable. These values are for it undistorted.", "Through its 7 O, Ca shares edges with 2 Ca, 1 Fe and 4 Ta, and corners with 4 Fe. Through its 4 O, Fe shares an edge with 1 Ca, and corners with 4 Ca and 4 Ta. Through its 6 O, Ta shares edges with 4 Ca, and corners with 4 Fe and 2 Ta (Ta–O–Ta 142°).", "Occupations of the d shells' natural orbitals, out of 1 for each spin, with U = 2.5 eV on Fe: Fe, majority 1.00, 0.99 × 4 and minority 0.22 × 2, 0.20, 0.13, 0.11."]}, "run_times": {"relaxation_and_ground_state": ["The learned potential PET-OMat, first guess at the structure, which DFT may not use (16 atoms): 12 s on 4 vCPUs (AMD EPYC).", "r²SCAN+U single point, 8 runs (16 atoms, spin-polarised): from 13 s (30 k-points, light settings) to 21 s (45 k-points) on 4 vCPUs (AMD EPYC), summing to 2.2 min.", "r²SCAN+U single point, 10 runs (spin-polarised): from 11 s (32 atoms, 21 k-points, light settings) to 38 s (32 atoms, 96 k-points) on 16 vCPUs (AMD EPYC), summing to 2.7 min.", "r²SCAN+U relaxation, 2 runs (16 atoms, spin-polarised): 8 s (30 k-points, 5 steps) and 13 s (45 k-points, 6 steps) on 16 vCPUs (AMD EPYC).", "r²SCAN+U single point (16 atoms, 30 k-points, light settings): 12 s on 4 vCPUs (AMD EPYC).", "r²SCAN+U single point with band energies, 3 runs (32 atoms, spin-polarised): from 16 s (20 k-points, bands at 11 k-points) to 59 s (96 k-points, bands at 72 k-points) on 16 vCPUs (AMD EPYC), summing to 1.9 min.", "r²SCAN+U+SOC single point with band energies (32 atoms, 20 k-points, bands at 11 k-points): 43 s on 16 vCPUs (AMD EPYC).", "Together these used 1.7 vCPU-hours."]}}